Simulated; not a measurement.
{"formula": "Co2Pt2GeSi", "space_group": "P4mm", "property": "orbital make-up of the electronic states", "method": {"name": "r²SCAN, with Löwdin's projections of the states", "program": "our DFT code", "known_error": "In our tests on 61 crystals, our DFT code and VASP agreed within 0.05 eV on a centre and 1 point on a share nine times in ten, but another choice of orbitals often changes a share by 10 to 60% of itself, and typically moves a centre by 0.1 eV, or by 0.3 for an early metal's d and 0.7 for a metal's p."}, "notes": ["Our DFT code projects the states on free atoms' orbitals, made orthogonal by Löwdin's method, and our own script averages over energy, so counts and shares are approximate.", "A shell's centre is the mean energy of the middle 80% of its filled states, over all its element's atoms, and its marks are the means around their 10% and 90% points. Its count includes its share of the bonds, so a formally empty shell has one too.", "Energies are from the Fermi level, and states are counted down to −12 eV, or −17 for Ge 4s, Ge 4p and Si 3p. A shell may have gaps between its marks, so its centre is a mean and needn't be a level. Weight in a distant band can pull a mark far out, and the centre too.", "Densities of states are of both spins, and are converged to about 5%, except beside narrow peaks and in dips. Those at the Fermi level are averaged over about 0.1 eV, so beside a steep edge they take in its tail.", "The rest of the states lies in shells that aren't named, such as most elements' outer s, or in no orbital, as between the atoms. Most metals' empty p shells aren't projected on, so their neighbours' counts and shares take in part of that weight.", "These states are calculated without spin–orbit coupling, which would split Pt 5d.", "The remaining notes are on the crystal's structure and ground state.", "r²SCAN puts the magnetic metals Cr, Fe and Co too low in energy beside many of their compounds, so one that has been made can seem unstable, most of all where that element is among its competing phases.", "r²SCAN can give a metal moments that are too large, or that the real one lacks, and can choose the wrong order."], "caution": "The crystal's structure or ground state is in some doubt; see the notes after the results.", "values": {"filled_shells": {"Co 3d": {"electrons_per_atom": 8.0, "centre_eV": -2.09, "lower_mark_eV": -4.5, "upper_mark_eV": -0.6}, "Pt 5d": {"electrons_per_atom": 9.0, "centre_eV": -3.95, "lower_mark_eV": -6.3, "upper_mark_eV": -1.7}, "Ge 4s": {"electrons_per_atom": 1.4, "centre_eV": -10.07, "lower_mark_eV": -11.8, "upper_mark_eV": -4.1}, "Ge 4p": {"electrons_per_atom": 3.0, "centre_eV": -4.8, "lower_mark_eV": -7.4, "upper_mark_eV": -1.4}, "Si 3p": {"electrons_per_atom": 2.9, "centre_eV": -5.12, "lower_mark_eV": -7.5, "upper_mark_eV": -1.8}}, "states_at_the_fermi_level_per_eV_per_atom": 0.5, "mean_states_per_eV_per_atom_in_ranges_from_the_fermi_level": {"−1.5 to 0 eV": 0.9, "−0.3 to 0 eV": 0.55, "0 to 0.3 eV": 0.56, "0 to 1.5 eV": 0.4}, "shares_at_the_fermi_level_percent": {"Co 3d": 72, "Pt 5d": 14, "Ge 4p": 4, "Si 3p": 3, "Ge 4s": 1, "the rest": 5}, "states_at_the_fermi_level_per_eV_per_atom_of_its_element": {"Co 3d": 1.08, "Pt 5d": 0.22, "Ge 4s": 0.03, "Ge 4p": 0.13, "Si 3p": 0.093}}, "structure": {"cell": {"a": 3.592, "c": 6.123}, "sites": [["Co", "2c", 0.5, 0, 0], ["Pt", "1a", 0, 0, 0.3408], ["Pt", "1b", 0.5, 0.5, 0.6141], ["Ge", "1a", 0, 0, 0.744], ["Si", "1b", 0.5, 0.5, 0.2305]], "relaxed_in": "r²SCAN", "starting_structure": "a calculated one from the Open Quantum Materials Database"}, "ground_state": {"method": "r²SCAN", "program": "our DFT code", "energy_above_hull_meV_per_atom": 119, "magnetic_order": "ferromagnetic", "kind_of_order_is_decided_in_this_method": false}, "notes_on_the_results": {"notes": ["Within 1.5 eV of the Fermi level the density of states, per eV and atom and averaged over about 0.1 eV, is highest (1.25) at the lower end of that range. Within 1.5 eV of the Fermi level it is lowest (0.29) at +1.05 eV.", "The remaining notes are on the crystal's structure and ground state.", "The magnetic order is undecided, since the lowest states are too close to rank with confidence."]}, "run_times": {"this_property": ["Our DFT code, r²SCAN single point with density of states (6 atoms, 600 k-points, 3,564-point k-mesh for the density of states, spin-polarised): 39 s on 16 vCPUs (AMD EPYC)."]}}